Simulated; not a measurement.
{"formula": "Pt3Si", "space_group": "I4/mcm", "property": "electric field gradients and quadrupole couplings", "method": {"name": "r²SCAN", "program": "dft", "known_error": "These runs use's own PAW data, which differ from the ground state's."}, "notes": ["The gradients are for atoms at rest. Vzz is the tensor's principal value of largest size. A site's number counts its element's sites in the structure's order.", "Spin–orbit coupling is left out, which can move the gradients at and beside Pt. In our tests it moved some heavy elements' by next to nothing, and Bi's in Bi₂Se₃ by over half."], "caution": "Some of these results are doubtful; see the notes after them.", "values": {"sites": {"Pt1": {"Vzz_1e21_V_per_m2": -16.6, "asymmetry": 0.0, "Vzz_axis": "along c"}, "Pt2": {"Vzz_1e21_V_per_m2": -13.8, "asymmetry": 0.8, "Vzz_axis": "at right angles to c"}, "Si": {"Vzz_1e21_V_per_m2": -3.56, "asymmetry": 0.0}}}, "structure": {"cell": {"a": 5.491, "c": 7.816}, "sites": [["Pt", "4a", 0, 0, 0.25], ["Pt", "8h", 0.1811, 0.6811, 0], ["Si", "4b", 0, 0.5, 0.25]], "relaxed_in": "r²SCAN", "starting_structure": "a guess, made by putting other elements into another crystal's structure, and relaxing or resizing it with learned potentials"}, "ground_state": {"method": "r²SCAN", "program": "dft", "energy_above_hull_meV_per_atom": 109, "magnetic_order": "none"}, "notes_on_the_results": {"notes": ["By Löwdin's projections in the DFT code, Pt1's d orbitals hold 9.03 electrons, and dxy + dx²−y² − (dxz + dyz)/2 − dz² is −0.06, with z along the axis of Vzz; Pt2's d orbitals hold 9.01 electrons, and dxy + dx²−y² − (dxz + dyz)/2 − dz² is −0.12, with z along the axis of Vzz. These counts move charge from anions to cations, so they compare only between sites with like neighbours, and to about 0.03 electron. A positive imbalance makes Vzz more positive, but uneven p orbitals, which aren't counted, often outweigh it.", "The gradient at Pt1 and Pt2 is what is left of large parts that cancel.", "At Si, a coarser mesh of k-points may change the gradient by up to a quarter, or by 0.04 × 10²¹ V/m² where it is small.", "We haven't compared a gradient at Pt1 and Pt2 with measurement, so the known error doesn't cover it.", "The remaining notes are on the crystal's structure and ground state.", "Another structure of this formula, one from the Materials Project in space group Pnma, lies 37 meV per atom below the crystal."]}, "run_times": {"this_property": ["r²SCAN single point with electric field gradients (8 atoms, 15×15×15 k-mesh): 83 s on 4 vCPUs (Intel Xeon).", "r²SCAN single point with electric field gradients on a coarser k-mesh as a check (8 atoms, 12×12×12 k-mesh): 62 s on 4 vCPUs (Intel Xeon).", "r²SCAN single point (8 atoms, 9×9×9 k-mesh): 15 s on 4 vCPUs (AMD EPYC).", "Together these used 11 vCPU-minutes."]}}